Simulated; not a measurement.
{"formula": "BaPdSb2", "space_group": "Cmcm", "property": "phonon-limited electrical resistivity", "method": {"name": "Harmonic phonons and their coupling to the electrons by linear response in r²SCAN, without spin–orbit coupling, and then the Boltzmann equation, whose result our own script scales to the converged plasma energy", "program": "dft", "known_error": "In our tests it gave 0.35 to 1.6 times the measured resistivities of 37 compounds, and typically 0.85 times."}, "notes": ["The mesh of phonons stands for a supercell 12 Å wide. The electrons' smearing of 0.4 eV, with which the phonons were calculated, can hide a weak charge-density wave. For the sums over the Fermi surface, the phonons and their coupling were interpolated onto a much denser mesh.", "The resistivity that is given without an axis is the inverse of the conductivity's mean over directions, the mean free path is a mean too, and the plasma energy a root mean square.", "In our tests on 20 superconductors, λ in r²SCAN was typically 1.5 times the value inferred from experiment."], "caution": "Some of these results are doubtful; see the notes after them.", "values": {"resistivity_300K_microohm_cm": 36, "resistivity_by_axis_300K_microohm_cm": {"a": 31, "b": 100, "c": 24}, "resistivity_rise_300K_percent_per_K": 0.34, "resistivity_77K_microohm_cm": 7.7, "resistivity_of_8nm_wire_along_best_of_three_axes_300K_microohm_cm": 38, "current_weighted_mean_free_path_300K_nm": 8.4, "drude_lifetime_300K_fs": 11, "electronic_thermal_conductivity_by_wiedemann_franz_300K_W_per_m_K": 20, "plasma_energy_eV": 3.5, "plasma_energy_by_axis_eV": {"a": 3.7, "b": 2.0, "c": 4.3}, "root_mean_square_fermi_speed_1e6_m_per_s": 0.69, "states_of_both_spins_at_fermi_level_per_eV_per_atom": 0.28, "electron_phonon_coupling_lambda": 0.37, "transport_electron_phonon_coupling": 0.37, "phonon_energy_below_which_half_of_the_transport_coupling_lies_meV": 8.8, "phonon_energy_below_which_half_of_the_resistivity_at_77K_lies_meV": 8.4}, "structure": {"cell": {"a": 4.911, "b": 18.561, "c": 4.913}, "sites": [["Ba", "4c", 0, 0.1069, 0.25], ["Pd", "4c", 0, 0.3132, 0.25], ["Sb", "4c", 0, 0.4572, 0.25], ["Sb", "4c", 0, 0.7495, 0.25]], "relaxed_in": "r²SCAN+rVV10", "starting_structure": "a calculated one from the Materials Project"}, "ground_state": {"method": "r²SCAN+rVV10", "program": "dft", "energy_above_hull_meV_per_atom": 0, "magnetic_order": "none"}, "notes_on_the_results": {"notes": ["The values aren't for the structure given, but for the one to which it relaxes again in r²SCAN without dispersion forces, where its volume is 1.8% larger.", "The density of states is averaged over much less than 0.1 eV, and a mean over that range differs from it.", "In μΩ cm, the resistivity is 1207 times the transport coupling, λ_tr, over the square of the plasma energy in eV, times 0.99 for how fully 300 K excites the phonons, and times 0.99 for the rest: the current favours the states that scatter least, and the bands change within kT of the Fermi level. The rise with temperature and the value at 77 K are by Ziman's formula, which at 77 K lay 10 to 80% above the full Boltzmann equation in our tests.", "The wire is a square one along c, the best of three directions at right angles, whose walls scatter every electron diffusely. Wires in other directions may differ: in our two tests on cubic metals, they gave up to 7% more in NiAl, and about twice as much in ReO₃.", "The mean free path isn't scaled to the converged plasma energy, and its convergence with the mesh for the Fermi surface wasn't checked. With an eighth of the points on the mesh for the Fermi surface, the resistivity comes out within 1%, and the wire's differs by under 1%. The full mesh's density of states is within 3% of the converged one. The phonons' own mesh wasn't refined. The phonons were calculated directly at none of the wavevectors that would double the primitive cell, so an instability there could be missed."]}, "run_times": {"this_property": ["r²SCAN single point, 2 runs (8 atoms): 5 s (48 k-points) and 19 s (400 k-points) on 4 vCPUs (AMD EPYC).", "r²SCAN relaxation (8 atoms, 160 k-points, 5 steps): 10 s on 16 vCPUs (AMD EPYC).", "r²SCAN DFPT electron–phonon coupling with its ground state, Boltzmann resistivity and Eliashberg equations (8 atoms, 243 k-points, 9-point q-mesh, 4,608-point fine k- and q-mesh): 35 min on 60 vCPUs (Intel Xeon).", "Together these used 35 vCPU-hours."]}}